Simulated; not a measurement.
{"formula": "(N2H6)(H2PO4)2", "space_group": "P2_1/c", "property": "electric field gradients and quadrupole couplings", "method": {"name": "r²SCAN+rVV10", "program": "dft", "known_error": "In our tests on 74 crystals, 83 quadrupole couplings of various elements lay typically 10% from the measured ones, and within 25% four times in five, though small ones can be far off."}, "notes": ["The gradients are for atoms at rest. Vzz is the tensor's principal value of largest size. A coupling is the size of eQVzz/h, for the isotope's tabulated quadrupole moment Q (Stone, IAEA, INDC(NDS)-0833, 2021). A site's number counts its element's sites in the structure's order.", "Our tests had no ²H, and no ¹⁴N in a molecule. Where water or a CH₃, NH₃ or NH₄ group turns, a measured coupling is an average, and can be far smaller.", "The remaining notes are on the crystal's structure and ground state.", "In a crystal of molecules, the gap in r²SCAN+rVV10 was typically 35 to 45% narrower than by G₀W₀ in our tests."], "caution": "Some of these results are doubtful; see the notes after them.", "values": {"sites": {"N": {"Vzz_1e21_V_per_m2": 8.59, "asymmetry": 0.09, "Vzz_axis": "towards a neighbouring N", "isotope": "14N", "quadrupole_coupling_size_MHz": 4.24, "highest_NQR_line_MHz": 3.28}, "H1": {"Vzz_1e21_V_per_m2": 2.65, "asymmetry": 0.09, "isotope": "2H", "quadrupole_coupling_size_MHz": 0.183, "highest_NQR_line_MHz": 0.141}, "H2": {"Vzz_1e21_V_per_m2": 2.23, "asymmetry": 0.13, "isotope": "2H", "quadrupole_coupling_size_MHz": 0.154, "highest_NQR_line_MHz": 0.121}, "H3": {"Vzz_1e21_V_per_m2": 2.03, "asymmetry": 0.07, "isotope": "2H", "quadrupole_coupling_size_MHz": 0.14, "highest_NQR_line_MHz": 0.108}, "H4": {"Vzz_1e21_V_per_m2": 2.19, "asymmetry": 0.11, "isotope": "2H", "quadrupole_coupling_size_MHz": 0.151, "highest_NQR_line_MHz": 0.117}, "H5": {"Vzz_1e21_V_per_m2": 2.57, "asymmetry": 0.11, "isotope": "2H", "quadrupole_coupling_size_MHz": 0.178, "highest_NQR_line_MHz": 0.138}, "P": {"Vzz_1e21_V_per_m2": 3.23, "asymmetry": 0.93}, "O1": {"Vzz_1e21_V_per_m2": 11.7, "asymmetry": 0.7, "isotope": "17O", "quadrupole_coupling_size_MHz": 7.21, "highest_NQR_line_MHz": 2.01}, "O2": {"Vzz_1e21_V_per_m2": 8.03, "asymmetry": 0.05, "isotope": "17O", "quadrupole_coupling_size_MHz": 4.97, "highest_NQR_line_MHz": 1.49}, "O3": {"Vzz_1e21_V_per_m2": 11.4, "asymmetry": 0.75, "isotope": "17O", "quadrupole_coupling_size_MHz": 7.08, "highest_NQR_line_MHz": 1.95}, "O4": {"Vzz_1e21_V_per_m2": 7.95, "asymmetry": 0.26, "isotope": "17O", "quadrupole_coupling_size_MHz": 4.92, "highest_NQR_line_MHz": 1.46}}}, "structure": {"cell": {"a": 4.416, "b": 7.878, "c": 10.602, "beta": 100.65}, "sites": [["N", "4e", -0.0139, 0.0828, 0.027], ["H", "4e", 0.0548, 0.5476, 0.1382], ["H", "4e", 0.0432, 0.0729, 0.127], ["H", "4e", 0.1452, 0.16, 0.9904], ["H", "4e", 0.2406, 0.6253, 0.5034], ["H", "4e", 0.3425, 0.6557, 0.7995], ["P", "4e", 0.4847, 0.1627, 0.3249], ["O", "4e", 0.2333, 0.5676, 0.0936], ["O", "4e", 0.2224, 0.036, 0.2852], ["O", "4e", 0.415, 0.723, 0.3032], ["O", "4e", 0.4077, 0.1873, 0.9012]], "relaxed_in": "r²SCAN+rVV10", "starting_structure": "a measured one from the Crystallography Open Database"}, "ground_state": {"method": "r²SCAN+rVV10", "program": "dft", "energy_above_hull_meV_per_atom": 63, "magnetic_order": "none"}, "notes_on_the_results": {"notes": ["Among the atoms of N, Vzz lies along 2 different directions.", "By Löwdin's projections, N's p orbital along the axis of Vzz holds 1.06 electrons, and the two across it 1.45 each on average. These counts move charge from anions to cations, so they compare only between sites with like neighbours, and to about 0.03 electron. In our tests such counts followed large changes of a gradient, but not always those of about 10%.", "Where the asymmetry is near 1, Vzz's sign and axis say little."]}, "run_times": {"this_property": ["r²SCAN+rVV10 single point with electric field gradients (44 atoms, 120 k-points): 17 s on 16 vCPUs (Intel Xeon).", "r²SCAN+rVV10 single point (44 atoms, 120 k-points): 28 s on 16 vCPUs (Intel Xeon).", "Together these used 12 vCPU-minutes."]}}